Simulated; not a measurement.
{"formula": "ThCF", "space_group": "C2/m", "property": "band gap", "method": {"name": "HSE06, without phonons or spin–orbit coupling, but for the values that name the coupling", "program": "dft", "known_error": "In our tests HSE06 closed several narrow gaps, of up to 0.3 eV, and an optical one of 0.75 eV. A zero can also be false where the real crystal has a lower symmetry."}, "notes": ["The calculation keeps the crystal's symmetry, so it could miss a gap that needs orbitals or charges to order, or atoms to pair."], "values": {"band_gap_eV": 0.0, "band_gap_with_spin_orbit_eV": 0.0}, "structure": {"cell": {"a": 7.347, "b": 3.771, "c": 6.843, "beta": 97.68}, "sites": [["Th", "4i", 0.157, 0, 0.2118], ["C", "4i", 0.4335, 0, 0.0679], ["F", "4i", 0.1756, 0, 0.5982]], "relaxed_in": "r²SCAN", "starting_structure": "a guess, made by putting other elements into another crystal's structure, and relaxing or resizing it with learned potentials"}, "ground_state": {"method": "r²SCAN", "program": "dft", "energy_above_hull_meV_per_atom": 0, "band_gap_eV": 0.0, "band_gap_with_spin_orbit_eV": 0.0, "magnetic_order": "none"}, "notes_on_the_results": {"notes": ["When HSE06 is made self-consistent with spin–orbit coupling, there is still no gap."]}, "run_times": {"this_property": ["HSE06 single point with band energies (6 atoms, 192 k-points, bands at 10 k-points): 12 s on 16 vCPUs (AMD EPYC).", "r²SCAN+SOC single point with band energies (6 atoms, 300 k-points, with a search for the band edges over many further k-points): 12 s on 16 vCPUs (AMD EPYC).", "HSE06+SOC single point with band energies (6 atoms, 192 k-points, bands at 4 k-points): 85 s on 16 vCPUs (Intel Xeon).", "Together these used 29 vCPU-minutes."]}}